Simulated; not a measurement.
{"formula": "Mg2VPd8", "space_group": "C2/m", "property": "magnetic ground state among collinear orders", "method": {"name": "r²SCAN", "program": "dft", "known_error": "On metals of V to Ni other than oxides and halides in our tests, it told rightly whether a magnet has a net moment or is an antiferromagnet in 82 of 96, made strong magnets' net moments 14% too large on average, and gave moments to 13 of 22 that have no magnetic order. Its competing phases and elements may have used any of our builds. Put on one zero, their energies agreed within 0.13 meV per atom in nine of ten, but about one magnetic run in fifty ended in another state."}, "notes": ["The moments are spins alone, and a site's is that within a sphere whose radius is about 0.4 of its atom's shortest bond.", "A label such as Pd1 counts that element's sites, in the structure's order.", "Plain r²SCAN's moments in the antiferromagnetic metals that we tested were about right where the measured ones are large, but 1 to 2 μB too high where those are about 2 μB or less. Plain r²SCAN also gives moments, small or large, to many metals that have no magnetic order."], "caution": "Some of these results are doubtful; see the notes after them.", "values": {"magnetic_order": "antiferromagnetic", "kind_of_order_is_decided_in_this_method": true, "net_moment_μB_per_formula_unit": 0.0, "site_moments_μB": {"V": [1.76, -1.76], "Pd1": [0.04, -0.04]}, "list_of_orders": [{"order": "the ground state's order (spins opposed in all of the V–V pairs at 3.99 Å, all at 6.18 Å and half at 7.27 Å)", "energy_meV_per_magnetic_atom": -18.0}, {"order": "spins opposed in all of the V–V pairs at 3.99 Å, none at 6.18 Å and half at 7.27 Å", "energy_meV_per_magnetic_atom": -11.3}, {"order": "parallel spins", "energy_meV_per_magnetic_atom": 0}, {"order": "spins opposed in none of the V–V pairs at 3.99 Å, all at 6.18 Å and none at 7.27 Å", "energy_meV_per_magnetic_atom": 15.1}]}, "structure": {"cell": {"a": 13.982, "b": 3.996, "c": 6.185, "beta": 106.28}, "sites": [["Mg", "4i", 0.2779, 0, 0.3481], ["V", "2a", 0, 0, 0], ["Pd", "4i", 0.0938, 0, 0.4496], ["Pd", "4i", 0.1777, 0, 0.9132], ["Pd", "4i", 0.3622, 0, 0.8196], ["Pd", "4i", 0.4588, 0, 0.2725]], "relaxed_in": "r²SCAN", "starting_structure": "a calculated one from the Alexandria database"}, "ground_state": {"method": "r²SCAN", "program": "dft", "energy_above_hull_meV_per_atom": 48}, "notes_on_the_results": {"notes": ["By their coarse meshes of k-points, the list's energies can be several meV off.", "Spins are opposed in all of the V–V pairs at 4.00 Å. The spins form alternating (1 1 −1) layers, 3.3 Å apart.", "This is the lowest state found from seven collinear starts. The list's distances and energies, per V, are from rougher runs with fewer k-points, on the structure relaxed from parallel spins. With the two compared states relaxed and with the full k-points, this state lies 19.5 meV per V below parallel spins. The list leaves out further states, from +17.0 up."]}}